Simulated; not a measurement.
{"formula": "KLiZn2Br6", "space_group": "C2/c", "property": "relaxed structure and formation energy", "method": {"name": "r²SCAN+rVV10", "program": "dft"}, "notes": ["A learned potential took the relaxation's first steps, and DFT finished it. No distortion of lower symmetry was looked for, except any that an order of spins or orbitals brings, so the crystal may be unstable against one.", "The hull is built from a list of measured and predicted phases of these elements, in the same method. Most of those were relaxed by a learned potential and then loosely by DFT, which in a few left the potential's cell as it was.", "A label such as Br1 counts that element's sites, in the structure's order.", "The formation energy is relative to bcc K, bcc Li, hcp Zn and solid Br₂.", "Our list of phases has no other structure of this formula, so none was compared.", "The gap of a halide in r²SCAN+rVV10 is typically 25 to 35% too narrow, by our tests."], "values": {"formation_energy_eV_per_atom": -1.31, "energy_above_hull_meV_per_atom": 52, "cohesive_energy_eV_per_atom": 2.79, "band_gap_eV": 3.92, "gap_is_direct": true, "least_direct_gap_eV": 3.92, "density_g_per_cm3": 3.56, "volume_Å3_per_atom": 30.59, "magnetic_order": "none", "dimensions_of_bonding": 3, "is_polar": false, "nearest_neighbours_Å": {"Zn–Br": 2.38, "Li–Br": 2.48, "K–Br": 3.12}, "neighbours": {"K": "8 Br (6 at 3.12 to 3.30 and 2 at 4.02 Å) and 2 Li at 3.84 Å", "Li": "4 Br (2 at 2.48 and 2 at 2.62 Å) [LiBr₄, with angles of 95, 98, 109 and 143°]", "Zn": "4 Br at 2.38 to 2.48 Å [ZnBr₄ tetrahedron, angles 102 to 117°]", "Br1": "1 Zn at 2.40 Å, 1 Li at 2.62 Å and 2 K at 3.19 and 3.30 Å", "Br2": "1 Zn at 2.38 Å, 1 Li at 2.48 Å and 1 K at 3.12 Å", "Br3": "2 Zn at 2.44 and 2.48 Å (115° apart) and 1 K at 4.02 Å"}, "lowest_mixture_of_other_formulas": [{"formula": "K2ZnBr4", "space_group": "P2_1", "share_of_atoms": 0.35, "formation_energy_eV_per_atom": -1.598, "structure_is_from": "the Materials Project"}, {"formula": "Li2ZnBr4", "space_group": "Pnma", "share_of_atoms": 0.35, "formation_energy_eV_per_atom": -1.426, "structure_is_from": "the Materials Project"}, {"formula": "ZnBr2", "space_group": "I4_1/acd", "share_of_atoms": 0.3, "formation_energy_eV_per_atom": -1.011, "structure_is_from": "the Materials Project"}], "energy_above_that_mixture_meV_per_atom": 52}, "structure": {"cell": {"a": 13.875, "b": 12.524, "c": 7.551, "beta": 111.17}, "sites": [["K", "4e", 0, 0.147, 0.25], ["Li", "4e", 0, 0.7992, 0.25], ["Zn", "8f", 0.1933, 0.4301, 0.2031], ["Br", "8f", 0.1214, 0.0639, 0.6707], ["Br", "8f", 0.1324, 0.2635, 0.0519], ["Br", "8f", 0.1306, 0.4262, 0.4723]], "relaxed_in": "r²SCAN+rVV10", "before_relaxation": {"source": "a calculated one from the Alexandria database", "space_group": "C2/c", "cell": {"a": 13.968, "b": 13.894, "c": 7.601, "beta": 109.98}, "sites": [["K", "4e", 0, 0.1206, 0.25], ["Li", "4e", 0, 0.7802, 0.25], ["Zn", "8f", 0.1948, 0.4245, 0.195], ["Br", "8f", 0.1196, 0.0825, 0.6909], ["Br", "8f", 0.1204, 0.2712, 0.0678], ["Br", "8f", 0.1374, 0.442, 0.4726]]}}, "notes_on_the_results": {"notes": ["Through its 4 Br, Li shares corners with 4 Zn. Through its 4 Br, Zn shares corners with 2 Li and 2 Zn (Zn–Br–Zn 115°). That count leaves out K.", "No moments survive from a start with parallel spins.", "The band gap is direct, at Γ."], "on_the_method": {"known_error": "On compounds with a large volume per atom in our tests, it missed measured formation enthalpies by 0.06 eV per atom and volumes by 1.7% on average. Its competing phases and elements may have used any of our builds. Put on one zero, their energies agreed within 0.13 meV per atom in nine of ten, but about one magnetic run in fifty ended in another state."}}, "run_times": {"relaxation_and_ground_state": ["The learned potential PET-MAD, first guess at the structure, which DFT may not use (20 atoms): 12 s on 4 vCPUs (Intel Xeon).", "r²SCAN+rVV10 single point, 2 runs (20 atoms): 8 s (18 k-points, spin-polarised) and 10 s (75 k-points) on 16 vCPUs (Intel Xeon).", "r²SCAN+rVV10 relaxation, 2 runs (20 atoms, 18 k-points): 5 s (2 steps) and 12 s (7 steps) on 16 vCPUs.", "r²SCAN+rVV10 single point with band energies, 2 runs (20 atoms, 18 k-points): 4 s (bands at 18 k-points) and 19 s (bands at 50 k-points) on 16 vCPUs.", "Together these used 16 vCPU-minutes."]}}